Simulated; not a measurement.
{"formula": "BaGeSi3O9", "space_group": "P-6c2", "property": "shifts of the vibrations at Γ with pressure", "method": {"name": "harmonic modes at Γ, from force constants by perturbation theory in r²SCAN, in cells with 2% less and more volume, with the shape and atoms relaxed", "program": "The DFT code, with our own scripts for the modes and their slopes", "known_error": "In our tests on 14 insulators without moments, half of 62 measured slopes, all under 10 cm⁻¹ per GPa, were met within 0.4, and nine in ten within 1.1."}, "notes": ["A Grüneisen parameter is −d ln ν/d ln V, and a slope is that times the frequency over the bulk modulus, both at zero pressure and 0 K.", "In our tests, two codes' Grüneisen parameters differed by up to 0.15 for lines above 170 cm⁻¹, and mostly by up to 0.4 for those from 90 to 150, and none under 90 was compared. For a line near 90 cm⁻¹ that pressure softens fast, they were −5.9 and −4.4.", "Polar modes are taken at their transverse frequencies.", "The remaining notes are on the crystal's structure and ground state.", "The gap in r²SCAN is typically 20 to 30% too narrow, by our tests."], "structure": {"cell": {"a": 6.599, "c": 9.572}, "sites": [["Ba", "2a", 0, 0, 0], ["Ge", "2c", "1/3", "2/3", 0], ["Si", "6k", 0.4529, 0.039, 0.25], ["O", "6k", 0.4075, 0.2635, 0.25], ["O", "12l", 0.1013, 0.4281, 0.1097]], "relaxed_in": "r²SCAN", "starting_structure": "a calculated one from the Materials Cloud three-dimensional crystals database, as copied in the data set Massive Atomic Diversity"}, "values": {"highest_mode_slope_cm-1_per_GPa": 7.3, "highest_mode_gruneisen_parameter": 0.86, "least_gruneisen_parameter_of_modes_from_50_cm-1": -2.5, "modes": [{"frequency_cm-1": 70, "symmetry": "A2″", "allowed_in": "infrared", "gruneisen_parameter": 2.6, "slope_cm-1_per_GPa": 1.4, "kinetic_energy_and_motion": "Ba 68%"}, {"frequency_cm-1": 78, "symmetry": "A2′", "allowed_in": "neither Raman nor infrared", "gruneisen_parameter": 0.4, "slope_cm-1_per_GPa": 0.2, "kinetic_energy_and_motion": "Ba 94%"}, {"frequency_cm-1": 81, "symmetry": "E″", "allowed_in": "Raman", "gruneisen_parameter": 2.8, "slope_cm-1_per_GPa": 1.7, "kinetic_energy_and_motion": "Ba 91%"}, {"frequency_cm-1": 109, "symmetry": "E″", "allowed_in": "Raman", "gruneisen_parameter": -2.5, "slope_cm-1_per_GPa": -2.0, "kinetic_energy_and_motion": "O 87%; turns Si₃O₉ groups"}, {"frequency_cm-1": 117, "symmetry": "E′", "allowed_in": "Raman and infrared", "gruneisen_parameter": 3.9, "slope_cm-1_per_GPa": 3.3, "kinetic_energy_and_motion": "Ba 68%, O 17%"}, {"frequency_cm-1": 161, "symmetry": "A2″", "allowed_in": "infrared", "gruneisen_parameter": -1.2, "slope_cm-1_per_GPa": -1.5, "kinetic_energy_and_motion": "O 96%; bends Si₃O₉ groups"}, {"frequency_cm-1": 164, "symmetry": "E′", "allowed_in": "Raman and infrared", "gruneisen_parameter": 1.1, "slope_cm-1_per_GPa": 1.3, "kinetic_energy_and_motion": "O 61%, Si 38%; shifts Si₃O₉ groups"}, {"frequency_cm-1": 170, "symmetry": "E″", "allowed_in": "Raman", "gruneisen_parameter": -0.04, "slope_cm-1_per_GPa": -0.1, "kinetic_energy_and_motion": "O 62%, Ge 32%"}, {"frequency_cm-1": 208, "symmetry": "A1″", "allowed_in": "neither Raman nor infrared", "gruneisen_parameter": 0.65, "slope_cm-1_per_GPa": 1.0, "kinetic_energy_and_motion": "O 81%, Si 19%; bends Si₃O₉ groups"}, {"frequency_cm-1": 211, "symmetry": "A2′", "allowed_in": "neither Raman nor infrared", "gruneisen_parameter": 0.62, "slope_cm-1_per_GPa": 1.0, "kinetic_energy_and_motion": "O 64%, Si 21%; turns Si₃O₉ groups"}, {"frequency_cm-1": 218, "symmetry": "E″", "allowed_in": "Raman", "gruneisen_parameter": 0.29, "slope_cm-1_per_GPa": 0.5, "kinetic_energy_and_motion": "O 74%; bends Si₃O₉ groups"}, {"frequency_cm-1": 234, "symmetry": "E″", "allowed_in": "Raman", "gruneisen_parameter": 0.62, "slope_cm-1_per_GPa": 1.1, "kinetic_energy_and_motion": "O 80%; bends Si₃O₉ groups"}, {"frequency_cm-1": 252, "symmetry": "E′", "allowed_in": "Raman and infrared", "gruneisen_parameter": 0.2, "slope_cm-1_per_GPa": 0.4, "kinetic_energy_and_motion": "O 51%, Ge 31%, Si 18%; bends Si₃O₉ groups"}, {"frequency_cm-1": 257, "symmetry": "E″", "allowed_in": "Raman", "gruneisen_parameter": 0.01, "slope_cm-1_per_GPa": 0.0, "kinetic_energy_and_motion": "O 77%, Si 17%"}, {"frequency_cm-1": 281, "symmetry": "A1′", "allowed_in": "Raman", "gruneisen_parameter": 0.72, "slope_cm-1_per_GPa": 1.5, "kinetic_energy_and_motion": "Si 52%, O 48%; turns Si₃O₉ groups"}, {"frequency_cm-1": 294, "symmetry": "E′", "allowed_in": "Raman and infrared", "gruneisen_parameter": -0.01, "slope_cm-1_per_GPa": 0.0, "kinetic_energy_and_motion": "O 86%; bends Si₃O₉ groups"}, {"frequency_cm-1": 305, "symmetry": "A2′", "allowed_in": "neither Raman nor infrared", "gruneisen_parameter": 0.99, "slope_cm-1_per_GPa": 2.2, "kinetic_energy_and_motion": "Ge 76%"}, {"frequency_cm-1": 307, "symmetry": "A2″", "allowed_in": "infrared", "gruneisen_parameter": 0.79, "slope_cm-1_per_GPa": 1.8, "kinetic_energy_and_motion": "Ge 58%, O 41%"}, {"frequency_cm-1": 309, "symmetry": "A1″", "allowed_in": "neither Raman nor infrared", "gruneisen_parameter": 0.1, "slope_cm-1_per_GPa": 0.2, "kinetic_energy_and_motion": "O 85%"}, {"frequency_cm-1": 332, "symmetry": "A2′", "allowed_in": "neither Raman nor infrared", "gruneisen_parameter": -0.28, "slope_cm-1_per_GPa": -0.7, "kinetic_energy_and_motion": "O 61%, Si 37%; bends Si₃O₉ groups"}, {"frequency_cm-1": 361, "symmetry": "A1′", "allowed_in": "Raman", "gruneisen_parameter": -0.17, "slope_cm-1_per_GPa": -0.4, "kinetic_energy_and_motion": "O 81%, Si 19%; bends Si₃O₉ groups"}, {"frequency_cm-1": 364, "symmetry": "E′", "allowed_in": "Raman and infrared", "gruneisen_parameter": 0.33, "slope_cm-1_per_GPa": 0.9, "kinetic_energy_and_motion": "O 48%, Ge 28%, Si 24%; bends Si₃O₉ groups"}, {"frequency_cm-1": 400, "symmetry": "E′", "allowed_in": "Raman and infrared", "gruneisen_parameter": 0.14, "slope_cm-1_per_GPa": 0.4, "kinetic_energy_and_motion": "O 79%, Si 21%; bends Si₃O₉ groups"}, {"frequency_cm-1": 406, "symmetry": "E″", "allowed_in": "Raman", "gruneisen_parameter": 0.68, "slope_cm-1_per_GPa": 2.0, "kinetic_energy_and_motion": "O 77%; bends Si₃O₉ groups"}, {"frequency_cm-1": 411, "symmetry": "E′", "allowed_in": "Raman and infrared", "gruneisen_parameter": 0.09, "slope_cm-1_per_GPa": 0.3, "kinetic_energy_and_motion": "O 75%, Si 21%; bends Si₃O₉ groups"}, {"frequency_cm-1": 415, "symmetry": "A2″", "allowed_in": "infrared", "gruneisen_parameter": 0.87, "slope_cm-1_per_GPa": 2.7, "kinetic_energy_and_motion": "O 95%; bends Si₃O₉ groups"}, {"frequency_cm-1": 429, "symmetry": "E″", "allowed_in": "Raman", "gruneisen_parameter": 0.8, "slope_cm-1_per_GPa": 2.5, "kinetic_energy_and_motion": "O 87%; bends Si₃O₉ groups"}, {"frequency_cm-1": 443, "symmetry": "A1″", "allowed_in": "neither Raman nor infrared", "gruneisen_parameter": 1.12, "slope_cm-1_per_GPa": 3.7, "kinetic_energy_and_motion": "O 96%; bends Si₃O₉ groups"}, {"frequency_cm-1": 450, "symmetry": "E′", "allowed_in": "Raman and infrared", "gruneisen_parameter": 1.07, "slope_cm-1_per_GPa": 3.5, "kinetic_energy_and_motion": "O 81%, Si 18%; bends Si₃O₉ groups"}, {"frequency_cm-1": 483, "symmetry": "E′", "allowed_in": "Raman and infrared", "gruneisen_parameter": 1.26, "slope_cm-1_per_GPa": 4.5, "kinetic_energy_and_motion": "O 74%; bends Si₃O₉ groups"}, {"frequency_cm-1": 509, "symmetry": "E″", "allowed_in": "Raman", "gruneisen_parameter": 0.84, "slope_cm-1_per_GPa": 3.2, "kinetic_energy_and_motion": "O 73%, Si 27%; bends Si₃O₉ groups"}, {"frequency_cm-1": 536, "symmetry": "A2′", "allowed_in": "neither Raman nor infrared", "gruneisen_parameter": 0.75, "slope_cm-1_per_GPa": 3.0, "kinetic_energy_and_motion": "O 84%, Si 16%; bends Si₃O₉ groups"}, {"frequency_cm-1": 550, "symmetry": "A1′", "allowed_in": "Raman", "gruneisen_parameter": 0.82, "slope_cm-1_per_GPa": 3.4, "kinetic_energy_and_motion": "O 87%; bends Si₃O₉ groups"}, {"frequency_cm-1": 551, "symmetry": "E″", "allowed_in": "Raman", "gruneisen_parameter": 1.16, "slope_cm-1_per_GPa": 4.8, "kinetic_energy_and_motion": "O 55%, Si 29%, Ge 16%; bends Si₃O₉ groups"}, {"frequency_cm-1": 566, "symmetry": "A2′", "allowed_in": "neither Raman nor infrared", "gruneisen_parameter": 0.21, "slope_cm-1_per_GPa": 0.9, "kinetic_energy_and_motion": "O 93%; bends Si₃O₉ groups"}, {"frequency_cm-1": 569, "symmetry": "A1′", "allowed_in": "Raman", "gruneisen_parameter": 0.29, "slope_cm-1_per_GPa": 1.2, "kinetic_energy_and_motion": "O 92%; bends Si₃O₉ groups"}, {"frequency_cm-1": 576, "symmetry": "A2″", "allowed_in": "infrared", "gruneisen_parameter": 0.92, "slope_cm-1_per_GPa": 3.9, "kinetic_energy_and_motion": "O 62%, Si 26%; bends Si₃O₉ groups"}, {"frequency_cm-1": 601, "symmetry": "A1″", "allowed_in": "neither Raman nor infrared", "gruneisen_parameter": 0.83, "slope_cm-1_per_GPa": 3.7, "kinetic_energy_and_motion": "O 73%, Si 27%; bends Si₃O₉ groups"}, {"frequency_cm-1": 638, "symmetry": "A1′", "allowed_in": "Raman", "gruneisen_parameter": 0.71, "slope_cm-1_per_GPa": 3.4, "kinetic_energy_and_motion": "Si 63%, O 37%; stretches Si–O symmetrically"}, {"frequency_cm-1": 644, "symmetry": "A2′", "allowed_in": "neither Raman nor infrared", "gruneisen_parameter": 0.71, "slope_cm-1_per_GPa": 3.4, "kinetic_energy_and_motion": "Si 57%, O 35%; stretches Si–O symmetrically"}, {"frequency_cm-1": 747, "symmetry": "E′", "allowed_in": "Raman and infrared", "gruneisen_parameter": 0.72, "slope_cm-1_per_GPa": 4.0, "kinetic_energy_and_motion": "Si 59%, O 41%; stretches Si–O"}, {"frequency_cm-1": 754, "symmetry": "E′", "allowed_in": "Raman and infrared", "gruneisen_parameter": 0.73, "slope_cm-1_per_GPa": 4.1, "kinetic_energy_and_motion": "Si 61%, O 38%; stretches Si–O"}, {"frequency_cm-1": 924, "symmetry": "E′", "allowed_in": "Raman and infrared", "gruneisen_parameter": 0.93, "slope_cm-1_per_GPa": 6.3, "kinetic_energy_and_motion": "O 70%, Si 30%; stretches Si–O"}, {"frequency_cm-1": 958, "symmetry": "E″", "allowed_in": "Raman", "gruneisen_parameter": 1.1, "slope_cm-1_per_GPa": 7.8, "kinetic_energy_and_motion": "O 60%, Si 40%; stretches Si–O antisymmetrically"}, {"frequency_cm-1": 960, "symmetry": "A2′", "allowed_in": "neither Raman nor infrared", "gruneisen_parameter": 0.94, "slope_cm-1_per_GPa": 6.7, "kinetic_energy_and_motion": "O 77%, Si 23%; stretches Si–O antisymmetrically"}, {"frequency_cm-1": 966, "symmetry": "A1′", "allowed_in": "Raman", "gruneisen_parameter": 0.96, "slope_cm-1_per_GPa": 6.9, "kinetic_energy_and_motion": "O 79%, Si 21%; stretches Si–O antisymmetrically"}, {"frequency_cm-1": 970, "symmetry": "E′", "allowed_in": "Raman and infrared", "gruneisen_parameter": 0.97, "slope_cm-1_per_GPa": 7.0, "kinetic_energy_and_motion": "O 75%, Si 25%; stretches Si–O"}, {"frequency_cm-1": 979, "symmetry": "A2″", "allowed_in": "infrared", "gruneisen_parameter": 1.02, "slope_cm-1_per_GPa": 7.4, "kinetic_energy_and_motion": "O 58%, Si 42%; stretches Si–O antisymmetrically"}, {"frequency_cm-1": 1013, "symmetry": "E″", "allowed_in": "Raman", "gruneisen_parameter": 1.08, "slope_cm-1_per_GPa": 8.1, "kinetic_energy_and_motion": "O 65%, Si 35%; stretches Si–O antisymmetrically"}, {"frequency_cm-1": 1022, "symmetry": "E′", "allowed_in": "Raman and infrared", "gruneisen_parameter": 0.72, "slope_cm-1_per_GPa": 5.4, "kinetic_energy_and_motion": "O 85%; stretches Si–O"}, {"frequency_cm-1": 1026, "symmetry": "E′", "allowed_in": "Raman and infrared", "gruneisen_parameter": 0.73, "slope_cm-1_per_GPa": 5.5, "kinetic_energy_and_motion": "O 86%; stretches Si–O"}, {"frequency_cm-1": 1028, "symmetry": "A2′", "allowed_in": "neither Raman nor infrared", "gruneisen_parameter": 0.84, "slope_cm-1_per_GPa": 6.4, "kinetic_energy_and_motion": "O 72%, Si 27%; stretches Si–O"}, {"frequency_cm-1": 1069, "symmetry": "A1′", "allowed_in": "Raman", "gruneisen_parameter": 0.85, "slope_cm-1_per_GPa": 6.7, "kinetic_energy_and_motion": "O 76%, Si 24%; stretches Si–O"}, {"frequency_cm-1": 1149, "symmetry": "A1″", "allowed_in": "neither Raman nor infrared", "gruneisen_parameter": 0.86, "slope_cm-1_per_GPa": 7.3, "kinetic_energy_and_motion": "O 64%, Si 36%; stretches Si–O antisymmetrically"}], "bulk_modulus_GPa": 135, "percent_change_of_axes_for_1_percent_of_volume": {"a": 0.37, "c": 0.26}}, "ground_state": {"method": "r²SCAN", "program": "dft", "energy_above_hull_meV_per_atom": 0, "magnetic_order": "none"}, "notes_on_the_results": {"notes": ["A separate calculation of its harmonic spectrum, by frozen waves, found no imaginary mode at its own wavevectors."]}, "run_times": {"this_property": ["r²SCAN relaxation in a fixed cell, 5 runs (28 atoms, 144 k-points): from 13 s (1 step) to 27 s (5 steps) on 16 vCPUs (AMD EPYC), summing to 97 s.", "r²SCAN DFPT Γ-point phonons with their ground state, 3 runs (28 atoms, 48 k-points): 55 to 75 s each on 16 vCPUs (AMD EPYC), summing to 3.2 min.", "Together these used 77 vCPU-minutes."]}}